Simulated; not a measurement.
{"material": "amorphous In₅₂Zn₄₈ oxide", "nominal_atomic_percent": {"In": 23.01, "O": 55.75, "Zn": 21.24}, "how_its_cells_were_made": "The learned potential PET-MAD-S 1.6 cooled 6 melts of about 100 atoms (starting temperature 2900 to 3500 K) at 63 to 78 K/ps, with its pressure corrected to DFT's, to 45% of their starting temperature, and then to 300 K in a few ps. VASP, in r²SCAN+rVV10 without spin, then relaxed each glass's atoms and volume at 0 K. Springs kept the hot anions from pairing. So fast a quench leaves more disorder than a real glass has, and the composition may really crystallise or unmix.", "cell": "Number 6 of 6. One cell's values scatter about the glass's.", "atoms_in_the_cell": {"In": 22, "O": 54, "Zn": 21}, "structure": {"method": "A learned potential's quench, last relaxed in r²SCAN+rVV10 by our DFT code.", "cubic_cell_side_angstrom": 10.778, "positions_angstrom": {"In": [[5.84, 5.78, 3.15], [1.03, 3.69, 7.37], [6.28, 8.02, 0.82], [6.0, 0.95, 7.99], [2.44, 0.94, 7.9], [3.0, 8.49, 1.12], [8.98, 9.36, 4.96], [6.43, 3.71, 10.58], [9.18, 6.05, 2.72], [1.24, 1.22, 4.77], [4.6, 0.32, 0.31], [4.08, 6.01, 6.07], [2.6, 5.98, 3.15], [4.19, 2.73, 5.15], [1.47, 6.96, 8.47], [8.1, 9.12, 8.18], [9.48, 1.42, 7.72], [7.86, 0.46, 0.33], [4.38, 8.92, 8.5], [0.28, 6.42, 5.26], [10.77, 8.85, 2.28], [9.15, 3.43, 5.17]], "O": [[4.85, 4.15, 6.61], [8.07, 5.04, 4.24], [10.1, 3.16, 8.7], [6.14, 1.7, 0.44], [1.42, 9.91, 0.89], [8.69, 2.21, 1.15], [3.83, 10.26, 2.2], [2.77, 2.42, 3.66], [7.51, 5.4, 7.51], [2.43, 2.94, 8.94], [0.39, 7.85, 6.73], [5.03, 5.15, 9.79], [0.64, 1.66, 2.72], [2.89, 4.52, 1.59], [2.39, 8.81, 8.05], [10.11, 7.04, 1.14], [5.92, 4.07, 1.88], [8.21, 4.71, 10.25], [7.86, 2.37, 6.57], [4.13, 4.9, 4.12], [2.44, 2.39, 6.37], [1.92, 10.54, 6.07], [10.63, 2.2, 6.0], [5.27, 1.23, 6.1], [7.33, 6.81, 2.11], [10.45, 10.3, 3.85], [4.53, 6.96, 1.78], [4.15, 0.3, 8.94], [9.55, 10.28, 1.12], [0.45, 5.12, 3.51], [7.33, 7.7, 9.74], [6.12, 9.64, 7.51], [7.9, 0.44, 9.01], [9.32, 10.33, 6.79], [0.53, 0.47, 8.69], [0.47, 3.95, 0.73], [9.83, 7.62, 3.97], [3.23, 1.85, 0.83], [6.51, 10.0, 1.37], [4.89, 7.13, 7.63], [10.23, 4.88, 6.39], [5.8, 2.85, 8.75], [1.75, 7.74, 2.57], [8.06, 8.01, 6.32], [10.58, 6.01, 9.29], [8.39, 1.97, 3.84], [2.44, 6.99, 5.11], [5.55, 1.8, 3.43], [9.92, 8.85, 9.25], [6.93, 10.03, 4.48], [2.39, 5.35, 7.48], [2.28, 6.86, 10.51], [5.79, 6.93, 4.98], [4.6, 8.92, 10.55]], "Zn": [[2.18, 0.66, 2.01], [6.28, 6.32, 8.73], [1.18, 3.5, 2.6], [9.19, 4.94, 8.39], [4.02, 3.97, 8.43], [0.05, 10.24, 10.34], [9.63, 1.0, 2.59], [5.59, 10.6, 3.08], [6.2, 8.68, 5.75], [2.08, 3.15, 0.01], [0.23, 9.57, 7.62], [9.22, 7.19, 10.18], [7.11, 2.6, 2.45], [0.71, 5.83, 0.34], [4.19, 2.97, 2.24], [2.12, 8.69, 5.95], [3.8, 5.73, 0.32], [9.6, 3.4, 10.68], [6.64, 3.72, 7.21], [6.92, 1.21, 5.02], [7.56, 6.24, 5.76]]}}, "density": {"method": "The volume that VASP's r²SCAN+rVV10 gave after the learned potential's quench.", "known_error": "It was 4% from the measured density (root mean square) in 45 oxide glasses and dense films.", "g_per_cm3": 6.32}, "thermal_conductivity": {"method": "Calculated by the harmonic theory of Allen and Feldman, in r²SCAN+rVV10 without spin, by our plane-wave PAW DFT code. That relaxed the cell's atoms again at its volume, to 0.003 eV/Å, and found its force constants by perturbation theory, at 500 eV and Γ. They were interpolated to 4×4×4 wavevectors, with the long-ranged forces of the Born charges. A mode's diffusivity sums its couplings to the others by the heat flux, and we gave that sum's delta function a Gaussian's standard deviation of 0.97 meV, which is four spacings of the lower half of the modes. The modes have Bose–Einstein statistics, and the structure is frozen at every temperature. Anharmonicity, the long free paths of sound waves, any electrons' heat and a film's interfaces are left out.", "known_error": "It usually reads low, and it failed its check on films. For about 55 bulk oxide glasses at room temperature, it gave a median 0.8 of the measured value, and 0.65 to 1.1 for eight in ten. About a quarter of those were measured as diffusivities, which we multiplied by our own heat capacities. For 19 oxide and nitride films the median was 0.8 too, but that range was 0.5 to 1.6, and it predicted the changes between one laboratory's films no better than assuming none. In–Zn and In–Ga–Zn oxides read 0.45 to 0.75, and no oxide of Hf or Zr could be checked. Other temperatures are nearly unchecked, and the cold values can be much lower still, as Si₃N₄'s was at 100 K.", "cautions": ["Some of these results are doubtful; see the notes after them."], "at_300_k_w_per_m_k": 0.824, "along_x_y_and_z_at_300_k_w_per_m_k": [0.842, 0.826, 0.804], "by_temperature_w_per_m_k": {"100 K": 0.479, "150 K": 0.622, "200 K": 0.718, "250 K": 0.781, "300 K": 0.824, "400 K": 0.874, "500 K": 0.901, "600 K": 0.916}, "notes_on_the_results": {"cautions": ["In this cell, the Bragg reflections are near or over our limit for a glass, so there may be some crystalline order."]}}, "dielectric_response": {"method": "Perturbation theory in r²SCAN+rVV10 by our DFT code, on a shifted 2×2×2 mesh, with the ions' part from the harmonic modes at Γ. One soft mode can dominate that part in a cell.", "known_error": "These weren't themselves checked against measurements. In 356 oxide cells both constants were a median 2% above those of a method in VASP, whose static constant erred by about 25% against measured oxides. That one was 1.6 to 1.8 times too high for five of nine films with much La or Zr, and only 0.4 to 0.6 of the four highest measured constants, those of Nb₂O₅, SrTa₂O₆, LaLuO₃ and a bismuth borate.", "electronic_dielectric_constant": 4.52, "static_dielectric_constant": 14.0, "mean_born_charges_e": {"In": 3.2, "O": -2.13, "Zn": 2.12}}, "run_times": ["r²SCAN+rVV10 relaxation, perturbation theory with a field and Allen–Feldman sums in our DFT code (97 atoms): 660 s on 16 vCPUs (AMD EPYC)."]}